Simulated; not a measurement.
{"formula": "TlTmSe2", "space_group": "R-3m", "property": "surface energy and band edges", "of": {"face": "(0 0 0 1)", "termination": "half a plane of Tl, with Se at 2.29 Å beneath it as cut"}, "method": {"name": "r²SCAN+rVV10 on a slab, with HSE06 for the band edges that are marked so", "program": "our DFT code", "known_error": "In our tests on ten faces, ionisation energies were on average 0.4 eV off in HSE06 and 0.8 in r²SCAN, and up to 1.1 and 1.7 too low (MgO), and seven faces' affinities 0.3 and 0.4 eV off on average, and up to 0.9 and 1.2; the surface energy is untested."}, "notes": ["The cut leaves half of one plane on each side, and a face that ends in a whole plane can have very different values.", "The cut breaks 20.9 Tl–Se (3.28 Å) bonds per nm², for the two new faces together.", "The band edges leave out the 4f levels of Tm, which may really lie in the gap and set the ionisation energy or the affinity.", "The slab is bare and stoichiometric. A learned potential (PET-OMat) chose its cut and starting positions, from which r²SCAN+rVV10 relaxed it, with its middle held. A reconstruction may have been missed.", "The remaining notes are on the crystal's structure and ground state.", "Tm is calculated as trivalent, with its 4f electrons held in the core, so their moment and levels are left out. Its PAW file is pslibrary's, regenerated with an added f projector that was set by agreement with VASP.", "Tm's empty 4f level may really lie below the conduction band, and narrow the gap.", "The gap in r²SCAN+rVV10 is typically 20 to 30% too narrow, by our tests.", "With spin–orbit coupling a gap in r²SCAN+rVV10 is usually too narrow, so it needn't be nearer the real one than the gap without.", "The ground state's values with spin–orbit coupling are our DFT code's without it, plus the changes that VASP finds in r²SCAN, since our DFT code can't add it with our PAW files that hold 4f electrons in the core."], "caution": "The crystal's structure or ground state is in some doubt; see the notes after the results.", "structure": {"cell": {"a": 4.073, "c": 23.109}, "sites": [["Tl", "3a", 0, 0, 0], ["Tm", "3b", 0, 0, 0.5], ["Se", "6c", 0, 0, 0.2342]], "relaxed_in": "r²SCAN+rVV10", "starting_structure": "a calculated one from the Materials Project", "slab": {"atoms": 24, "thickness_A": 23.1, "surface_cell": {"a": 4.07, "b": 7.05, "gamma": 90.0}}}, "values": {"surface_energy_J_per_m2": 0.34, "ionisation_energy_eV": 3.63, "electron_affinity_eV": 2.3, "ionisation_energy_hse06_eV": 3.67, "electron_affinity_hse06_eV": 2.1, "gap_at_face_eV": 1.33, "tensile_surface_stress_averaged_over_directions_N_per_m": 0.3, "outer_atoms_move_out_from_slab_middle_A": {"Tl": -0.39}}, "ground_state": {"method": "r²SCAN+rVV10", "program": "our DFT code", "energy_above_hull_meV_per_atom": 0, "magnetic_order_without_4f_moments": "none"}, "notes_on_the_results": {"notes": ["The values leave out spin–orbit coupling, which takes the crystal's gap from 1.33 to 1.19 eV, and can move both band edges.", "The remaining notes are on the crystal's structure and ground state.", "The ground state's band edges weren't searched for again with spin–orbit coupling, so its gap with that may be too wide."]}, "run_times": {"this_property": ["The learned potential PET-OMat, first guess at the structure, which DFT may not use (4 atoms): 12 s on 4 vCPUs (AMD EPYC).", "The learned potential PET-OMat, screening and relaxations of candidate slabs, 3 runs (at most 128 atoms): from 23 s (1 face) to 2.0 min (13 faces) on 16 vCPUs (AMD EPYC), summing to 3.3 min.", "Our DFT code, r²SCAN+rVV10 relaxation in a fixed cell, 6 runs (cell with vacuum): from 18 s (24 atoms, 12 k-points, 4 steps) to 98 s (80 atoms, 4 k-points, 6 steps) on 16 vCPUs (Intel Xeon), summing to 4.4 min.", "Our DFT code, r²SCAN+rVV10 single point, 7 runs: from 11 s (4 atoms, 120 k-points) to 43 s (20 atoms, 15 k-points, cell with vacuum) on 4 vCPUs (Intel Xeon), summing to 2.9 min.", "Our DFT code, r²SCAN+rVV10 single point, 5 runs (cell with vacuum): from 11 s (28 atoms, 15 k-points) to 2.0 min (80 atoms, 6 k-points) on 16 vCPUs (Intel Xeon), summing to 3.7 min.", "Our DFT code, r²SCAN+rVV10 single point with band energies, 3 runs (cell with vacuum): from 29 s (28 atoms, 15 k-points, bands at 21 k-points) to 4.8 min (80 atoms, 6 k-points, bands at 17 k-points) on 16 vCPUs (Intel Xeon), summing to 6.1 min.", "Our DFT code, r²SCAN+rVV10 single point with band energies, 2 runs (4 atoms, bands at 1 k-point): 7 s (64 k-points) and 8 s (196 k-points) on 4 vCPUs (Intel Xeon).", "Our DFT code, HSE06 single point with band energies (4 atoms, 196 k-points, bands at 4 k-points): 58 s on 16 vCPUs (Intel Xeon).", "Our DFT code, HSE06 single point, 2 runs (6 k-points, cell with vacuum): 3.7 min (16 atoms) and 5.0 min (20 atoms) on 16 vCPUs (Intel Xeon).", "Our DFT code, HSE06 single point, unfinished (56 atoms, 4 k-points, cell with vacuum): 5.0 h on 32 vCPUs (Intel Xeon).", "Together these used 168 vCPU-hours.", "These runs were for 3 cuts of its faces together."]}}